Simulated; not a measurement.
{"formula": "Mg2GaAl3", "space_group": "R-3m", "property": "optical response and colour of a metal", "method": {"name": "r²SCAN", "program": "dft", "known_error": "In our tests on 21 metals, its reflectance near 633 nm missed the measured one by 4 percentage points in the median, but by 19 to 28 in copper, TiN and AuAl₂, and in an earlier test by 38 in VN."}, "notes": ["The spectrum is that of independent particles, without local fields or spin–orbit coupling. The free electrons' damping isn't calculated, but taken as 0.1 eV. The transitions between bands are smeared by 0.1 eV, and their lifetimes, which would smooth peaks and dips, are left out.", "A reflectance is a flat surface's at normal incidence, and the colour is that of its mirror reflection in daylight. They and ε are means over polarisations. The film is free-standing and has that mean ε, and the sunlight is AM1.5G. The sphere is far smaller than the wavelength, and a value for a range is a mean over photon energy. The dip is the lowest clear local minimum from 390 to 750 nm, and its place is only rough.", "The lowest plasmon is taken as the first energy at which ε₁ rises through zero with an ε₂ under 2, or under 5 if that zero is sharp. The strongest peak of energy loss can lie far higher. Over 8 eV ε₁ often grazes zero, so the plasmon can be many eV wide, and another zero could have counted. Its energy hasn't been tested against measurement."], "structure": {"cell": {"a": 5.398, "c": 13.001}, "sites": [["Mg", "6c", 0, 0, 0.3765], ["Ga", "3a", 0, 0, 0], ["Al", "9d", 0.5, 0, 0.5]], "relaxed_in": "r²SCAN", "starting_structure": "a calculated one from the Alexandria database"}, "values": {"unscreened_plasma_energy_of_free_electrons_eV": 8.29, "least_unscreened_plasma_energy_over_polarisations_eV": 8.01, "polarisation_of_plasmon_and_onset": "none, as they are those of the mean ε", "lowest_plasmon_eV": 14.03, "interband_onset_eV": null, "reflectance_percent": {"450 nm": 84, "550 nm": 83, "633 nm": 81, "650 nm": 81}, "permittivity_at_633_nm": {"ε1": -35, "ε2": 32}, "dip_in_reflectance": {"wavelength_nm": 690, "reflectance_percent": 80}, "interband_ε2": {"0.5 eV": 103, "0.75 eV": 74, "1 eV": 81, "1.25 eV": 56, "1.5 eV": 38, "2 eV": 30, "3 eV": 8.9, "5 eV": 1.9}, "plasmonic_quality_−ε1/ε2_at_633_nm": 1.1, "colour_CIELAB": {"L*": 93, "a*": -1, "b*": -1, "C*": 1}, "sunlight_absorbed_by_an_opaque_piece_percent": 16, "daylight_through_a_10_nm_film_percent": 10, "width_of_hyperbolic_range_eV": 0.0, "absorption_of_a_small_sphere_in_water_um2_per_um3": {"400 to 700 nm": 5.1, "700 to 1350 nm": 1.6}, "mean_interband_ε2_from_800_to_2500_nm": 68}, "ground_state": {"method": "r²SCAN", "program": "dft", "energy_above_hull_meV_per_atom": 47, "magnetic_order": "none"}, "notes_on_the_results": {"notes": ["The free electrons' plasma energy is 8.29 eV (8.0 across c and 8.8 along c). With the transitions between bands, the lowest plasmon lies at 14.03 eV, where the mean ε₁ rises through zero and ε₂, with the free electrons' part, is 0.05.", "The mean ε₂ of the transitions between bands is already over 1 at 0.3 eV, the lowest energy that is looked at, so no onset is given. A clear window, in which it stays under 1 just above the plasmon, is looked for only where the plasmon lies under 5 eV.", "The absorption of a small sphere of it in water has no strong, clear peak between 0.5 and 5 eV, but rises to 60 μm² per μm³ by 5 eV. The sphere's plasmon needs ε₁ near −3.5 and a small ε₂.", "The remaining notes are on the crystal's structure and ground state.", "The crystal's relaxation began in space group C2/m with 6 atoms in the primitive cell, and ended within 0.03 Å of the higher symmetry of space group R-3m."]}, "run_times": {"this_property": ["r²SCAN single point with independent-particle optics (6 atoms, 8×8×8 k-mesh, 57 bands, k·p interpolation between the k-points): 40 s on 4 vCPUs (AMD EPYC)."]}}